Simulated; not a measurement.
{"formula": "AgZn2GaO4", "space_group": "I-42m", "property": "point defect", "of": {"defect": "Ga on Zn's site"}, "method": {"name": "HSE06 supercell at one k-point, with the atoms held where r²SCAN left them after a search in PBEsol, and corrected for its size", "program": "VASP 6.6.1, with our DFT code for the band gap and the permittivities, and pydefect 0.10.1 for the correction"}, "notes": ["Charges from +1 to −1 were calculated, in a supercell of 64 atoms whose images lie 9.7 Å apart. There, at one mean-value k-point, away from Γ, VASP relaxed nine defect structures with PBEsol, and then, with r²SCAN, the best at each charge that the defect held. A relaxation stops, often at its first step in the second functional, once it is predicted to gain under 4 meV more in the first or 8 meV in the second, and that gain is counted. One that runs out of steps may have up to 50 meV left. The size correction (after Kumagai and Oba) uses a static permittivity of 9.4 to 10.9 by axis.", "Only the nearest neighbours are listed, so longer bonds may be left out.", "A shallow level's depth isn't the hybrid's own, since the model takes its mass and permittivity from the study in r²SCAN.", "The remaining notes are on the crystal's structure and ground state.", "r²SCAN puts Cu's and Ag's filled d levels too high, so such a compound's gap is typically 0.8 to 1.5 eV too narrow, and can close."], "caution": "Some of these results are doubtful; see the notes after them.", "values": {"host_band_gap_eV": 1.65, "stable_charges": [1, 0], "further_charges_may_be_stable": true, "transition_levels": [{"charges": "+1/0", "above_valence_band_eV": 1.62, "below_conduction_band_eV": 0.03, "kind": "shallow donor"}]}, "structure": {"cell": {"a": 4.84, "c": 8.588}, "sites": [["Ag", "2a", 0, 0, 0], ["Zn", "4d", 0, 0.5, 0.25], ["Ga", "2b", 0, 0, 0.5], ["O", "8i", 0.2091, 0.2091, 0.3637]], "relaxed_in": "r²SCAN", "starting_structure": "a calculated one from the Alexandria database"}, "ground_state": {"method": "r²SCAN", "program": "our DFT code", "energy_above_hull_meV_per_atom": 79, "magnetic_order": "none"}, "notes_on_the_results": {"notes": ["VASP then ran HSE06 on two of the defect's structures and on the perfect cell, with the atoms held. Those are the states that were stable in r²SCAN or might become so, and the hybrid hasn't tested any other charge. The valence-band top is the perfect cell's highest level, moved by r²SCAN's step from its k-point to the true top, and the gap of 1.6 eV is HSE06's by our DFT code.", "As the Fermi level rises through the gap, the defect's charge goes from +1 to 0. (+1/0) is shallow: no deeper state of its electron was found, and a hydrogen-like model with a calculated band mass of 0.19 free-electron masses binds it by roughly 0.027 eV. No negative state was found to be stable in the gap.", "Counting from the valence-band top, the study from r²SCAN's energies, in the same gap, has (+1/0) shallow, about 0.027 eV from the conduction-band bottom by a hydrogen-like model.", "At a charge of +1, it has 4 O at 1.87 Å, where Zn had 4 O at 1.99 Å.", "In HSE06 some of the charge is in a band at a charge of 0, so that state is left out.", "At a charge of −1 the extra electrons spread widely from each of the search's usual starting structures that settled in PBEsol, whose conduction band lies too low. So three distorted starting structures were relaxed again at a k-point where that band lies 1.03 eV higher. None gave a settled structure with those electrons localised in the gap. A DX centre isn't ruled out.", "These further numbers aren't settled. A state at a charge of 0 isn't counted, since some of the charge is in a band. If it is counted, then by HSE06's own states, at +1 and 0, (+1/0) lies 0.54 eV inside the conduction band. The energy of so spread an electron depends on the cell. At its one k-point, the perfect crystal's lowest empty level lies 0.93 eV above the conduction-band bottom, and the electron gains up to 0.16 eV by exchange with itself."], "on_the_method": {"known_error": "This sort of defect wasn't checked systematically, but donors' levels deeper than 0.1 eV were 0.3 eV from measured ones on average, and anion vacancies' 0.5 eV."}}, "run_times": {"this_property": ["Our DFT code, r²SCAN single point (8 atoms, 5×5×5 k-mesh): 4 s on 4 vCPUs (AMD EPYC 9R45).", "Our DFT code, HSE06 single point (8 atoms, 6×6×6 k-mesh): 22 s on 16 vCPUs (AMD EPYC).", "Our DFT code, r²SCAN single point with band energies (8 atoms, 6×6×6 k-mesh, bands at 4 k-points): 7 s on 4 vCPUs (AMD EPYC).", "Our DFT code, r²SCAN DFPT Γ-point phonons, permittivity and Born charges with their ground state (8 atoms, 432 k-points, 12×12×12 k-mesh for the density and further k-points of its own for the field's response): 2.1 min on 16 vCPUs (AMD EPYC).", "pydefect, finite-size charge corrections, 9 runs: 2 s each on 4 vCPUs, summing to 18 s.", "Its runs, timed or not, include those on the perfect crystal, and the semilocal search for the defect's structures."]}}